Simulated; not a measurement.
{"material": "amorphous SiO₂/largely crystalline HfO₂ with an oxide layer of 75% Dy and 25% Sc", "family": "dipole layers between amorphous silica and largely crystalline hafnia", "design": {"dopant": "Sc", "codopant": "Dy", "share": 75}, "added_cations_1e14_per_cm2": {"Dy": 5.44, "Sc": 1.81}, "method": "Learned potentials made this structure. NEP89 quenched the two films, and PET-MAD relaxed them, and then, with every mass set to 25 u, melted the middle of the stack at 5000 K, held it at 3200 K for 4.5 ps, cooled it to 1400 K in 9 ps and then to 100 K, and relaxed it. r²SCAN in our DFT code at 500 eV (PAW, Γ point, dipole correction) then relaxed it for up to 12 steps, towards 0.12 eV/Å. Atoms tagged 0 stayed where the potentials put them, and those tagged 2 moved as one body. The undoped stacks' and crystalline oxides' values were calculated beforehand in our DFT code, with the same PAW files. A threshold shift is the vacuum step of a blank, which is the same stack with a layer of HfO₂, less this stack's. The learned potential is poor for open 4f shells, so it melted Y in place of Dy, and only the DFT relaxation tells the two apart. There Dy is trivalent, with its 4f electrons held in the core, so their levels are left out of the gap.", "check_against_measurements": "This method missed its check: for six elements, differences between mean shifts were 0.32 V off, where 0.25 was allowed and predicting no change gives 0.44. That supports a large change's direction, and not its size. The other quantities are unchecked. Measured with Dy alone, in other stacks: about −0.25 V from a 1 nm cap, of which an unknown share reached the interface (Van Elshocht et al., Journal of Vacuum Science and Technology B 27, 209, 2009). Measured with Sc alone, in other stacks: −0.05 V for a whole film of its oxide, with fixed charge taken out (Adachi et al., ECS Transactions 11(4), 157, 2007).", "limits": "There is no silicon channel, gate metal or fixed charge, and the layer was put at the interface by hand. The potentials have no explicit long-range electrostatics. PET-MAD's energies favour large dipoles more than r²SCAN's do, so it probably exaggerates differences between layers. The slab's free faces can set its gap. The melt's height is fixed by an assumed volume for each oxide, which the added thickness mostly repeats.", "note": "This is one small glass. Its step scatters from glass to glass by 0.6 to 1.2 V, depending on the layer, so only the mean of many is a prediction. A state's shares are as our DFT code divides it among the atoms, and another division would give other shares.", "caution": "Some of these results are doubtful; see the notes after them.", "zero_of_the_shifts": "The blank only adds HfO₂ to HfO₂, which should shift nothing, yet its vacuum step lies 0.26 ± 0.05 V from that of the stack with no layer, for an unknown cause. So the zero of these shifts is unsure by about that much, and those from the blank were mostly more negative than the measured ones.", "threshold_shift_of_all_cells_V": {"mean": -0.432, "standard_error": 0.078, "cells": 127, "mean_from_the_stack_with_no_layer": -0.169}, "r2SCAN": {"vacuum_step_hafnia_less_silica_eV": -0.822, "slab_gap_eV": 3.6, "highest_filled_state_shares": {"O": 0.94, "Si": 0.02, "Hf": 0.01, "Sc": 0.0, "Dy": 0.04}, "lowest_empty_state_shares": {"O": 0.35, "Si": 0.0, "Hf": 0.14, "Sc": 0.45, "Dy": 0.05}, "threshold_shift_V": 0.048, "largest_force_left_eV_per_angstrom": 0.117, "dopants": {"Dy": {"effective_coordination_number": 5.27, "oxygen_bond_angstrom": 2.248, "share_of_its_oxygens_on_Si": 0.48, "share_of_its_oxygens_on_Hf": 0.56}, "Sc": {"effective_coordination_number": 4.74, "oxygen_bond_angstrom": 2.112, "share_of_its_oxygens_on_Si": 0.33, "share_of_its_oxygens_on_Hf": 0.67}}, "Si_O_Si_bridges": 43, "oxygens_on_one_Si": 10, "O_O_bonds": 0}, "structure_from_the_learned_potentials": {"cell_angstrom": [10.5, 10.5, 29.0], "elements": "O O O O O O Si O O O O Si O Si O O O O O O Si Si O O O Si O O Si Si O O Si O O O Si Si O O O Si O Si O Si O O O O O Si Si Si O O Si Si O Si O Si O Si O O O Si O O O Si O O O Hf O O O Hf Hf Hf O O O Hf Hf O O O O O O O O O O O Hf O O Hf O Hf O Hf O O Hf Hf O O Hf O O Hf Hf Hf O O O O O Hf Hf Hf O O O O O O Hf O O O Hf Hf O O Hf Hf O O O Sc Dy Dy O O O Dy Dy O O Dy O O O O Dy O O Sc", "tags": "10001101011011010100010001101011110100110100101110011000110110110010001012112222121121221212222111111221211221212112211222212111121221121112221211111111111111111111", "positions_angstrom": [[10.33, 4.932, 13.113], [0.661, 9.747, 8.159], [6.392, 0.08, 5.894], [7.056, 6.276, 7.784], [9.329, 10.004, 10.804], [6.703, 4.418, 9.787], [3.548, 4.322, 8.406], [2.95, 1.995, 12.001], [1.014, 5.761, 5.536], [2.133, 8.84, 10.316], [6.391, 7.995, 13.476], [2.032, 4.522, 5.835], [3.817, 7.096, 11.489], [6.245, 9.431, 9.878], [0.21, 8.219, 6.041], [8.714, 1.88, 9.438], [8.786, 9.761, 6.884], [3.476, 5.371, 9.612], [6.623, 9.384, 8.308], [3.448, 2.837, 9.053], [7.683, 5.137, 8.714], [3.521, 8.684, 11.193], [4.848, 4.446, 7.436], [6.923, 8.059, 5.958], [3.56, 4.6, 5.183], [10.232, 6.436, 9.542], [4.924, 4.635, 11.62], [0.083, 6.417, 7.947], [1.636, 10.124, 9.449], [8.781, 2.547, 7.908], [6.973, 8.261, 10.73], [2.432, 4.971, 12.199], [0.893, 8.322, 14.353], [3.445, 9.394, 12.6], [0.452, 0.403, 5.78], [0.514, 3.177, 11.433], [10.4, 6.648, 6.337], [6.131, 1.59, 6.461], [0.7, 5.489, 10.423], [8.768, 8.008, 12.549], [1.228, 3.154, 5.386], [0.837, 4.733, 11.836], [7.602, 1.926, 7.02], [0.953, 1.858, 6.347], [10.28, 7.811, 10.358], [5.069, 4.354, 5.83], [8.743, 5.86, 9.693], [4.705, 9.204, 10.211], [8.39, 1.339, 12.181], [2.431, 1.623, 6.956], [10.278, 2.245, 7.401], [1.397, 1.795, 11.706], [8.349, 0.821, 10.676], [3.51, 1.493, 8.148], [5.62, 2.829, 5.509], [5.017, 1.381, 7.615], [7.251, 7.588, 12.163], [6.575, 4.648, 11.401], [8.871, 6.285, 5.851], [3.628, 5.548, 11.206], [1.069, 0.803, 10.437], [7.275, 6.494, 6.192], [7.158, 6.023, 11.932], [9.903, 8.734, 11.633], [2.263, 4.556, 7.447], [8.531, 4.134, 7.776], [6.815, 0.35, 10.392], [10.399, 9.663, 6.713], [6.222, 5.468, 5.437], [3.064, 0.186, 8.958], [0.548, 8.88, 12.822], [7.186, 9.444, 6.773], [0.131, 3.523, 18.764], [4.023, 10.311, 23.805], [3.954, 0.374, 15.87], [0.773, 5.451, 18.445], [9.259, 2.664, 21.803], [7.519, 7.871, 23.759], [7.525, 10.313, 23.808], [5.77, 3.912, 23.387], [4.114, 2.306, 16.51], [7.522, 1.253, 22.282], [7.494, 1.476, 20.159], [2.177, 2.1, 17.538], [4.021, 2.618, 23.754], [9.292, 2.175, 19.567], [4.025, 6.498, 22.281], [9.272, 0.134, 21.994], [7.932, 6.104, 15.342], [4.02, 5.061, 23.813], [2.172, 6.783, 18.008], [2.265, 2.658, 21.802], [0.525, 5.058, 23.817], [9.267, 7.912, 21.802], [5.774, 0.135, 21.99], [5.528, 8.709, 15.809], [7.099, 3.554, 12.432], [5.751, 1.826, 17.794], [2.183, 2.56, 19.557], [7.656, 6.475, 20.154], [6.04, 6.272, 17.412], [5.775, 9.163, 23.38], [5.768, 2.661, 21.799], [4.114, 5.775, 18.269], [7.52, 5.062, 23.817], [7.54, 2.112, 16.571], [3.895, 6.878, 16.266], [0.515, 2.616, 23.758], [9.269, 3.912, 23.392], [3.614, 8.953, 16.46], [5.774, 5.382, 21.997], [3.82, 4.273, 16.968], [7.522, 6.501, 22.287], [3.825, 6.796, 20.031], [7.898, 3.424, 18.392], [2.276, 9.16, 23.38], [0.526, 6.495, 22.285], [5.836, 2.578, 19.636], [7.815, 0.292, 15.855], [2.281, 7.907, 21.795], [7.515, 2.619, 23.76], [4.029, 7.868, 23.753], [9.274, 5.386, 22.005], [2.236, 8.083, 19.596], [4.022, 1.249, 22.28], [7.406, 5.429, 18.524], [0.58, 6.596, 20.167], [5.121, 0.977, 13.435], [5.602, 4.516, 19.255], [0.531, 7.866, 23.752], [9.19, 2.871, 15.512], [2.274, 5.38, 21.995], [9.273, 9.164, 23.385], [3.295, 9.222, 18.366], [4.001, 1.801, 20.03], [0.523, 10.307, 23.81], [5.994, 6.721, 15.301], [9.283, 7.772, 19.657], [2.486, 4.478, 19.227], [2.27, 0.132, 21.991], [0.521, 1.248, 22.284], [2.271, 3.911, 23.387], [0.374, 8.852, 18.895], [5.775, 7.91, 21.795], [9.499, 1.326, 17.739], [9.858, 6.048, 15.037], [2.934, 0.588, 13.777], [5.072, 3.083, 13.391], [8.218, 8.851, 18.472], [10.053, 8.224, 15.331], [0.73, 1.376, 13.159], [6.33, 10.096, 14.353], [9.458, 9.643, 17.059], [4.947, 5.347, 14.334], [1.993, 9.262, 15.125], [9.339, 2.806, 13.251], [0.654, 4.819, 16.386], [0.564, 1.403, 20.172], [6.04, 2.704, 15.44], [9.345, 6.196, 18.195], [2.904, 5.246, 15.112], [3.257, 2.906, 14.774], [1.345, 6.762, 14.381], [0.316, 2.812, 16.81]]}, "structure_after_r2SCAN": {"cell_angstrom": [10.5, 10.5, 29.0], "elements": "O O O O O O Si O O O O Si O Si O O O O O O Si Si O O O Si O O Si Si O O Si O O O Si Si O O O Si O Si O Si O O O O O Si Si Si O O Si Si O Si O Si O Si O O O Si O O O Si O O O Hf O O O Hf Hf Hf O O O Hf Hf O O O O O O O O O O O Hf O O Hf O Hf O Hf O O Hf Hf O O Hf O O Hf Hf Hf O O O O O Hf Hf Hf O O O O O O Hf O O O Hf Hf O O Hf Hf O O O Sc Dy Dy O O O Dy Dy O O Dy O O O O Dy O O Sc", "tags": "10001101011011010100010001101011110100110100101110011000110110110010001012112222121121221212222111111221211221212112211222212111121221121112221211111111111111111111", "positions_angstrom": [[10.248, 4.955, 12.966], [0.661, 9.747, 8.159], [6.392, 0.08, 5.894], [7.056, 6.276, 7.784], [9.174, 10.041, 10.683], [6.657, 4.416, 9.711], [3.548, 4.322, 8.406], [2.818, 2.069, 11.806], [1.014, 5.761, 5.536], [2.1, 8.854, 10.309], [6.364, 8.111, 13.289], [2.032, 4.522, 5.835], [3.76, 7.08, 11.469], [6.182, 9.448, 9.845], [0.21, 8.219, 6.041], [8.646, 1.926, 9.447], [8.786, 9.761, 6.884], [3.404, 5.424, 9.55], [6.623, 9.384, 8.308], [3.448, 2.837, 9.053], [7.683, 5.137, 8.714], [3.47, 8.663, 11.194], [4.848, 4.446, 7.436], [6.923, 8.059, 5.958], [3.56, 4.6, 5.183], [10.204, 6.493, 9.51], [4.853, 4.622, 11.447], [0.083, 6.417, 7.947], [1.626, 10.13, 9.423], [8.781, 2.547, 7.908], [6.984, 8.276, 10.608], [2.39, 4.931, 12.154], [0.75, 8.421, 14.14], [3.367, 9.298, 12.632], [0.452, 0.403, 5.78], [0.42, 3.274, 11.182], [10.4, 6.648, 6.337], [6.131, 1.59, 6.461], [0.753, 5.675, 10.415], [8.788, 7.896, 12.388], [1.228, 3.154, 5.386], [0.787, 4.775, 11.733], [7.602, 1.926, 7.02], [0.953, 1.858, 6.347], [10.21, 7.936, 10.179], [5.069, 4.354, 5.83], [8.756, 5.822, 9.717], [4.662, 9.175, 10.222], [8.219, 1.263, 12.17], [2.431, 1.623, 6.956], [10.278, 2.245, 7.401], [1.264, 1.89, 11.532], [8.2, 0.847, 10.635], [3.51, 1.493, 8.148], [5.62, 2.829, 5.509], [5.017, 1.381, 7.615], [7.234, 7.606, 12.036], [6.495, 4.664, 11.307], [8.871, 6.285, 5.851], [3.56, 5.554, 11.142], [0.966, 0.811, 10.337], [7.275, 6.494, 6.192], [7.032, 6.046, 11.853], [9.809, 8.798, 11.486], [2.263, 4.556, 7.447], [8.531, 4.134, 7.776], [6.666, 0.407, 10.323], [10.399, 9.663, 6.713], [6.222, 5.468, 5.437], [3.064, 0.186, 8.958], [0.437, 9.079, 12.648], [7.186, 9.444, 6.773], [-0.004, 3.688, 18.386], [3.864, 10.503, 23.384], [3.883, 0.418, 15.537], [0.637, 5.615, 18.043], [9.101, 2.856, 21.383], [7.36, 8.063, 23.339], [7.366, 10.506, 23.387], [5.612, 4.104, 22.967], [3.961, 2.368, 16.213], [7.363, 1.446, 21.862], [7.345, 1.648, 19.754], [2.035, 2.195, 17.181], [3.862, 2.81, 23.334], [9.146, 2.347, 19.179], [3.867, 6.69, 21.861], [9.114, 0.326, 21.573], [7.771, 6.116, 15.088], [3.861, 5.253, 23.392], [2.025, 6.965, 17.608], [2.107, 2.85, 21.382], [0.367, 5.25, 23.397], [9.108, 8.104, 21.381], [5.616, 0.327, 21.57], [5.389, 8.768, 15.562], [7.03, 3.548, 12.289], [5.624, 1.94, 17.444], [2.025, 2.73, 19.178], [7.53, 6.617, 19.722], [5.872, 6.428, 17.06], [5.616, 9.355, 22.959], [5.609, 2.854, 21.379], [3.971, 5.894, 17.895], [7.362, 5.255, 23.396], [7.396, 2.209, 16.24], [3.735, 6.949, 15.893], [0.357, 2.808, 23.337], [9.11, 4.105, 22.971], [3.475, 9.01, 16.166], [5.615, 5.574, 21.577], [3.727, 4.348, 16.624], [7.363, 6.693, 21.867], [3.666, 6.94, 19.638], [7.768, 3.581, 18.001], [2.117, 9.352, 22.96], [0.367, 6.687, 21.864], [5.694, 2.752, 19.253], [7.714, 0.4, 15.551], [2.123, 8.099, 21.375], [7.356, 2.812, 23.34], [3.87, 8.061, 23.332], [9.115, 5.578, 21.585], [2.089, 8.245, 19.208], [3.863, 1.441, 21.859], [7.289, 5.587, 18.084], [0.421, 6.759, 19.755], [4.912, 0.969, 13.065], [5.486, 4.679, 18.867], [0.372, 8.058, 23.331], [9.035, 3.016, 15.214], [2.115, 5.572, 21.574], [9.114, 9.357, 22.965], [3.198, 9.387, 18.05], [3.847, 1.981, 19.612], [0.365, 10.499, 23.39], [5.84, 6.799, 14.984], [9.13, 7.934, 19.239], [2.343, 4.642, 18.822], [2.112, 0.324, 21.571], [0.362, 1.44, 21.864], [2.113, 4.104, 22.967], [0.234, 9.018, 18.494], [5.616, 8.103, 21.375], [9.386, 1.475, 17.378], [9.705, 6.143, 14.78], [2.765, 0.627, 13.56], [4.87, 3.046, 13.104], [8.077, 9.023, 18.069], [9.887, 8.273, 15.066], [0.586, 1.526, 12.986], [6.135, 10.222, 14.16], [9.384, 9.798, 16.7], [4.822, 5.393, 14.037], [1.761, 9.4, 14.974], [9.157, 2.888, 13.041], [0.561, 4.922, 16.028], [0.416, 1.571, 19.772], [5.894, 2.671, 15.064], [9.221, 6.369, 17.75], [2.768, 5.302, 14.756], [3.097, 2.925, 14.495], [1.224, 6.883, 14.078], [0.189, 2.934, 16.452]]}, "notes_on_the_results": {"known_limit": "Where our DFT code holds a lanthanide's 4f shell in the core, it uses pslibrary's PAW files with an added f projector. That projector was set by agreement with VASP, so a repeat in VASP isn't wholly independent. "}, "run_times": ["melt and quench of 2 cells with the learned potential PET-MAD, 64 runs (164 atoms): 2,870 to 5,125 s each on 4 vCPUs (AMD EPYC).", "r²SCAN relaxation in our DFT code, 128 runs (164 atoms): 122 to 1,159 s each on 16 vCPUs (AMD EPYC, Intel Xeon).", "HSE06 single point in our DFT code, 4 runs (164 atoms): 461 to 818 s each on 16 vCPUs (AMD EPYC, Intel Xeon)."]}